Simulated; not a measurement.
{"material": "amorphous SiO₂/largely crystalline HfO₂ with an oxide layer of 50% Yb and 50% Zr, at 3.6×10¹⁴ cations/cm²", "family": "thinner and thicker dipole layers between amorphous silica and largely crystalline hafnia", "design": {"dopant": "Zr", "codopant": "Yb", "share": 50, "cations": 4}, "added_cations_1e14_per_cm2": {"Yb": 1.81, "Zr": 1.81}, "method": "Learned potentials made this structure. NEP89 quenched the two films, and PET-MAD relaxed them, and then, with every mass set to 25 u, melted the middle of the stack at 5000 K, held it at 3200 K for 4.5 ps, cooled it to 1400 K in 9 ps and then to 100 K, and relaxed it. r²SCAN in VASP at 420 eV (PAW, Γ point, dipole correction) then relaxed it for up to 12 steps, towards 0.12 eV/Å. Atoms tagged 0 stayed where the potentials put them, and those tagged 2 moved as one body. A threshold shift is the vacuum step of a blank, which is the same stack with a layer of HfO₂, less this stack's. The learned potential is poor for open 4f shells, so it melted Lu in place of Yb, and only the DFT relaxation tells the two apart. There Yb is trivalent, with its 4f electrons held in the core, so their levels are left out of the gap. Our DFT code has no PAW file of Eu, Gd or Yb with 4f in the core, so VASP calculated these cells. The undoped ones are our DFT code's. The blank's layer has as many cations as this one. What HSE06 adds to the blank is taken from a blank with eight. No cell was tested for whether bonds still join the silica to the hafnia.", "check_against_measurements": "At this dose the method failed its check. With La, Al and Y, mean shifts from the blank were 0.165 V off, where predicting no shift gives 0.166, though the three came out in the measured order. From the stack with no layer, which wasn't the check's zero, they were 0.05 V off. The measured values were interpolated or scaled from other doses, and the other elements and quantities are unchecked at this one. No measured shift was compared for Yb. No measured shift was compared for Zr.", "limits": "There is no silicon channel, gate metal or fixed charge, and the layer was put at the interface by hand. The potentials have no explicit long-range electrostatics. PET-MAD's energies favour large dipoles more than r²SCAN's do, so it probably exaggerates differences between layers. The slab's free faces can set its gap. The melt's height is fixed by an assumed volume for each oxide, which the added thickness mostly repeats.", "note": "This is one small glass. Its step scatters from glass to glass by 0.6 to 1.2 V, depending on the layer, so only the mean of many is a prediction. A state's shares are of its weight inside VASP's PAW spheres, and another division would give other shares.", "zero_of_the_shifts": "The blank only adds HfO₂ to HfO₂, which should shift nothing, yet its vacuum step lies 0.21 ± 0.05 V from that of the stack with no layer, for an unknown cause. So the zero of these shifts is unsure by about that much, and those from the blank were mostly more negative than the measured ones. This layer's mean shift is negative from the blank and positive from the stack with no layer, so the calculation doesn't show which way it moves a threshold.", "threshold_shift_of_all_cells_V": {"mean": -0.121, "standard_error": 0.069, "cells": 128, "mean_from_the_stack_with_no_layer": 0.092}, "r2SCAN": {"vacuum_step_hafnia_less_silica_eV": -1.877, "slab_gap_eV": 3.978, "highest_filled_state_shares": {"O": 0.9, "Si": 0.0, "Hf": 0.07, "Zr": 0.0, "Yb": 0.03}, "lowest_empty_state_shares": {"O": 0.14, "Si": 0.0, "Hf": 0.85, "Zr": 0.0, "Yb": 0.0}, "threshold_shift_V": 0.489, "largest_force_left_eV_per_angstrom": 0.116, "dopants": {"Yb": {"effective_coordination_number": 5.27, "oxygen_bond_angstrom": 2.216, "share_of_its_oxygens_on_Si": 0.33, "share_of_its_oxygens_on_Hf": 0.67}, "Zr": {"effective_coordination_number": 5.32, "oxygen_bond_angstrom": 2.082, "share_of_its_oxygens_on_Si": 0.36, "share_of_its_oxygens_on_Hf": 0.82}}, "Si_O_Si_bridges": 43, "oxygens_on_one_Si": 10, "O_O_bonds": 0}, "structure_from_the_learned_potentials": {"cell_angstrom": [10.5, 10.5, 28.0], "elements": "O O Si O Si O O O O O Si Si O O O O O O O Si O O Si O O O O O Si O O O O Si O Si O Si O O Si O O O Si O O O Si O Si Si Si Si Si O O O O O O O O O Si Si Si Si O Si O Si O O O Hf O O O O O O O Hf Hf O O O O O Hf Hf O O O O O O Hf Hf O O Hf O Hf O O Hf Hf O Hf Hf O O Hf O Hf O O Hf O O O O O O Hf O Hf O O Hf O O O Hf O Hf Hf O O Hf Hf O O O O O Zr O O O Yb Yb Zr", "tags": "11101100100001111100010011001010101110101001101101000000001100000111111121221212111222211121221111211111122112211222122221212222112211121122211211111111111", "positions_angstrom": [[1.893, 3.705, 11.898], [10.264, 4.785, 9.715], [1.314, 0.706, 9.386], [2.556, 7.418, 8.803], [0.011, 0.371, 13.491], [6.94, 2.423, 15.671], [2.048, 0.667, 7.976], [3.734, 3.728, 6.042], [1.336, 9.658, 9.907], [0.396, 8.59, 7.758], [4.088, 7.032, 8.453], [5.14, 9.681, 6.924], [4.251, 5.845, 7.365], [3.31, 1.79, 12.834], [5.687, 0.43, 17.173], [9.465, 3.254, 13.269], [0.414, 7.328, 10.169], [10.108, 6.09, 12.25], [7.866, 5.01, 7.654], [4.957, 4.532, 6.727], [5.914, 10.472, 8.125], [8.187, 0.008, 9.443], [1.022, 4.642, 8.616], [4.654, 8.32, 7.663], [8.535, 2.1, 10.995], [6.529, 8.675, 10.232], [7.579, 8.41, 7.954], [7.849, 2.363, 8.393], [2.054, 2.102, 11.865], [9.134, 9.117, 5.882], [0.802, 1.196, 12.354], [1.551, 3.405, 7.704], [6.766, 4.397, 9.987], [1.189, 8.236, 9.107], [8.036, 8.35, 12.311], [9.9, 6.142, 10.632], [6.355, 6.366, 11.709], [7.139, 3.821, 8.473], [2.396, 6.285, 12.015], [9.204, 5.132, 5.51], [2.727, 4.935, 11.201], [6.347, 9.361, 5.848], [3.873, 10.435, 6.251], [2.295, 4.927, 9.613], [7.324, 7.55, 11.126], [7.524, 7.031, 5.767], [4.335, 4.585, 11.25], [2.262, 1.6, 10.348], [2.306, 0.413, 6.392], [4.468, 0.91, 14.978], [7.704, 5.474, 6.105], [7.001, 9.549, 8.948], [0.225, 5.644, 5.898], [2.143, 3.384, 6.162], [7.676, 8.526, 6.329], [5.615, 3.677, 7.944], [6.231, 4.824, 5.698], [2.024, 1.841, 5.659], [4.962, 6.502, 9.665], [10.341, 1.39, 9.225], [0.423, 7.21, 5.442], [0.58, 5.734, 7.492], [1.295, 9.807, 5.727], [1.266, 4.502, 5.334], [0.193, 8.676, 6.167], [5.621, 5.374, 10.644], [8.469, 2.21, 12.613], [8.744, 1.509, 9.516], [8.433, 6.724, 10.254], [6.561, 3.382, 14.407], [4.915, 3.448, 14.309], [3.845, 2.245, 14.279], [9.207, 6.755, 20.832], [8.875, 0.663, 13.244], [7.457, 9.508, 22.605], [5.71, 8.219, 22.226], [1.975, 7.628, 17.444], [2.212, 4.235, 20.642], [4.251, 3.002, 18.197], [3.961, 1.825, 22.664], [2.469, 5.229, 16.986], [0.364, 4.307, 15.551], [5.002, 8.156, 16.499], [9.214, 2.976, 22.23], [0.459, 0.391, 21.131], [5.715, 4.227, 20.645], [0.463, 1.825, 22.659], [7.271, 2.935, 18.464], [7.243, 8.206, 18.25], [7.49, 5.429, 19.012], [9.208, 8.22, 22.224], [5.687, 9.397, 18.512], [3.955, 9.509, 22.6], [7.459, 7.067, 22.652], [2.898, 10.086, 16.661], [1.805, 2.267, 17.778], [5.577, 5.568, 17.046], [3.968, 5.407, 19.077], [7.459, 5.636, 21.126], [7.613, 1.35, 17.154], [4.052, 8.158, 18.884], [0.641, 6.736, 14.824], [3.869, 6.729, 17.46], [3.826, 0.254, 18.985], [2.282, 9.354, 18.477], [3.956, 7.069, 22.652], [3.959, 4.264, 22.598], [2.406, 4.01, 18.552], [0.669, 2.485, 16.077], [0.455, 9.51, 22.596], [3.958, 5.638, 21.126], [8.087, 9.083, 14.078], [7.298, 4.792, 14.551], [7.463, 1.823, 22.667], [3.96, 0.391, 21.138], [0.461, 4.266, 22.593], [0.536, 6.185, 16.776], [5.713, 9.478, 20.647], [2.21, 6.758, 20.828], [5.714, 2.973, 22.232], [2.212, 1.505, 20.844], [9.505, 2.433, 17.336], [5.709, 6.751, 20.835], [8.338, 7.403, 14.983], [2.207, 9.481, 20.642], [9.212, 4.23, 20.642], [2.212, 2.977, 22.228], [5.712, 1.502, 20.85], [4.367, 9.363, 15.023], [7.498, 0.175, 19.01], [9.21, 1.506, 20.846], [7.461, 0.388, 21.139], [0.451, 10.166, 18.856], [8.624, 10.195, 16.593], [6.178, 9.335, 14.249], [2.208, 8.221, 22.221], [9.058, 5.285, 16.882], [5.785, 4.281, 18.556], [0.458, 5.64, 21.12], [7.464, 4.264, 22.6], [9.203, 9.481, 20.645], [9.032, 4.104, 18.467], [9.11, 9.287, 18.343], [0.46, 7.07, 22.648], [6.949, 2.537, 13.045], [0.396, 0.916, 14.941], [0.485, 4.955, 18.772], [2.734, 2.527, 15.444], [1.348, 7.548, 13.203], [2.978, 8.473, 13.947], [0.061, 9.255, 13.398], [9.825, 7.627, 17.603], [9.367, 5.185, 14.121], [7.46, 6.683, 16.751], [3.788, 1.353, 17.048]]}, "structure_after_r2SCAN": {"cell_angstrom": [10.5, 10.5, 28.0], "elements": "O O Si O Si O O O O O Si Si O O O O O O O Si O O Si O O O O O Si O O O O Si O Si O Si O O Si O O O Si O O O Si O Si Si Si Si Si O O O O O O O O O Si Si Si Si O Si O Si O O O Hf O O O O O O O Hf Hf O O O O O Hf Hf O O O O O O Hf Hf O O Hf O Hf O O Hf Hf O Hf Hf O O Hf O Hf O O Hf O O O O O O Hf O Hf O O Hf O O O Hf O Hf Hf O O Hf Hf O O O O O Zr O O O Yb Yb Zr", "tags": "11101100100001111100010011001010101110101001101101000000001100000111111121221212111222211121221111211111122112211222122221212222112211121122211211111111111", "positions_angstrom": [[1.962, 3.601, 11.927], [10.255, 4.754, 9.697], [1.309, 0.693, 9.372], [2.556, 7.418, 8.803], [0.052, 0.158, 13.364], [6.926, 2.115, 15.658], [2.048, 0.667, 7.976], [3.734, 3.728, 6.042], [1.33, 9.653, 9.911], [0.396, 8.59, 7.758], [4.088, 7.032, 8.453], [5.14, 9.681, 6.924], [4.251, 5.845, 7.365], [3.387, 1.61, 12.736], [5.702, -0.055, 17.003], [9.48, 3.061, 13.26], [0.419, 7.298, 10.156], [10.129, 5.969, 12.219], [7.866, 5.01, 7.654], [4.957, 4.532, 6.727], [5.914, 10.472, 8.125], [8.207, -0.007, 9.408], [1.022, 4.642, 8.616], [4.654, 8.32, 7.663], [8.537, 2.05, 10.973], [6.554, 8.679, 10.248], [7.579, 8.41, 7.954], [7.849, 2.363, 8.393], [2.106, 1.997, 11.831], [9.134, 9.117, 5.882], [0.865, 1.062, 12.309], [1.551, 3.405, 7.704], [6.789, 4.397, 9.986], [1.189, 8.236, 9.107], [8.08, 8.302, 12.333], [9.902, 6.111, 10.609], [6.354, 6.364, 11.713], [7.139, 3.821, 8.473], [2.446, 6.18, 11.982], [9.204, 5.132, 5.51], [2.768, 4.827, 11.184], [6.347, 9.361, 5.848], [3.873, 10.435, 6.251], [2.295, 4.883, 9.619], [7.346, 7.546, 11.141], [7.524, 7.031, 5.767], [4.379, 4.517, 11.219], [2.287, 1.587, 10.295], [2.306, 0.413, 6.392], [4.477, 0.58, 14.87], [7.704, 5.474, 6.105], [7.001, 9.549, 8.948], [0.225, 5.644, 5.898], [2.143, 3.384, 6.162], [7.676, 8.526, 6.329], [5.615, 3.677, 7.944], [6.231, 4.824, 5.698], [2.024, 1.841, 5.659], [4.96, 6.496, 9.669], [10.346, 1.386, 9.205], [0.423, 7.21, 5.442], [0.58, 5.734, 7.492], [1.295, 9.807, 5.727], [1.266, 4.502, 5.334], [0.193, 8.676, 6.167], [5.636, 5.368, 10.636], [8.495, 2.02, 12.584], [8.75, 1.492, 9.484], [8.435, 6.703, 10.258], [6.57, 3.12, 14.422], [4.93, 3.178, 14.327], [3.884, 1.956, 14.217], [9.229, 6.235, 20.661], [8.929, 0.473, 13.144], [7.479, 8.988, 22.435], [5.732, 7.699, 22.055], [2.062, 7.186, 17.292], [2.233, 3.715, 20.471], [4.263, 2.526, 18.106], [3.983, 1.305, 22.494], [2.504, 4.785, 16.874], [0.386, 3.983, 15.472], [5.074, 7.702, 16.415], [9.235, 2.456, 22.059], [0.481, -0.129, 20.961], [5.737, 3.707, 20.474], [0.485, 1.305, 22.488], [7.306, 2.466, 18.356], [7.308, 7.75, 18.036], [7.475, 4.947, 18.862], [9.23, 7.7, 22.054], [5.722, 8.896, 18.333], [3.976, 8.989, 22.429], [7.48, 6.547, 22.482], [2.955, 9.635, 16.541], [1.808, 1.837, 17.65], [5.553, 5.061, 16.903], [3.999, 4.931, 18.928], [7.481, 5.116, 20.955], [7.612, 0.918, 17.035], [4.083, 7.684, 18.754], [0.688, 6.435, 14.781], [3.907, 6.27, 17.338], [3.853, -0.234, 18.84], [2.302, 8.887, 18.336], [3.978, 6.549, 22.481], [3.981, 3.744, 22.427], [2.435, 3.557, 18.415], [0.687, 2.154, 15.964], [0.476, 8.99, 22.426], [3.979, 5.118, 20.955], [8.214, 8.83, 14.182], [7.306, 4.538, 14.61], [7.485, 1.303, 22.496], [3.982, -0.129, 20.967], [0.483, 3.746, 22.422], [0.604, 5.784, 16.687], [5.735, 8.958, 20.476], [2.232, 6.237, 20.657], [5.735, 2.453, 22.062], [2.234, 0.985, 20.673], [9.504, 2.042, 17.171], [5.731, 6.231, 20.665], [8.429, 7.052, 14.879], [2.228, 8.961, 20.471], [9.233, 3.71, 20.472], [2.234, 2.457, 22.057], [5.734, 0.982, 20.68], [4.473, 9.025, 15.001], [7.52, -0.291, 18.836], [9.232, 0.986, 20.675], [7.482, -0.132, 20.968], [0.486, 9.738, 18.737], [8.642, 9.772, 16.386], [6.318, 9.042, 14.346], [2.23, 7.701, 22.05], [9.084, 4.964, 16.79], [5.807, 3.788, 18.411], [0.48, 5.12, 20.949], [7.486, 3.744, 22.43], [9.225, 8.96, 20.475], [9.046, 3.694, 18.3], [9.146, 8.837, 18.185], [0.481, 6.55, 22.477], [6.976, 2.315, 13.052], [0.413, 0.597, 14.858], [0.509, 4.488, 18.642], [2.736, 2.176, 15.355], [1.394, 7.348, 13.198], [3.071, 8.186, 13.939], [0.137, 9.045, 13.278], [10.006, 7.257, 17.567], [9.414, 4.991, 14.06], [7.369, 6.191, 16.49], [3.775, 0.927, 16.936]]}, "run_times": ["melt and quench of 2 cells with the learned potential PET-MAD, 64 runs (155 atoms): 2,494 to 3,785 s each on 4 vCPUs (AMD EPYC, Intel Xeon).", "r²SCAN relaxation in VASP, 128 runs (155 atoms): 905 to 5,719 s each on 16 vCPUs (AMD EPYC, Intel Xeon).", "HSE06 single point in VASP, 4 runs (155 atoms): 1,157 to 1,692 s each on 16 vCPUs (AMD EPYC, Intel Xeon)."]}